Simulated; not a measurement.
{"formula": "NaLiMn2Br6", "space_group": "R3", "property": "orbital make-up of the electronic states", "method": {"name": "r²SCAN+U+rVV10 (U = 1.7 eV on Mn), with Löwdin's projections of the states", "program": "our DFT code", "known_error": "In our tests on eleven compounds of Cr to Ni, VASP's U, which acts on other orbitals than our DFT code's, gave the d states 1 to 9 points more of the valence edge, in one made the lowest empty state another band's, and moved the d states' centre up by up to 0.4 eV and the anion's p down by up to 0.6 in the five where those were compared, while another choice of orbitals often changes a share by 10 to 60% of itself."}, "notes": ["Our DFT code projects the states on free atoms' orbitals, made orthogonal by Löwdin's method, and our own script averages over energy, so counts and shares are approximate.", "A shell's centre is the mean energy of the middle 80% of its filled states, over all its element's atoms, and its marks are the means around their 10% and 90% points. Its count includes its share of the bonds, so a formally empty shell has one too.", "Energies are from the valence-band top, and states are counted down to −12 eV, or −17 for Br 4p. A shell may have gaps between its marks, so its centre is a mean and needn't be a level. Weight in a distant band can pull a mark far out, and the centre too.", "The U lowers the filled states of the shell that it acts on and raises the empty ones, so these figures depend on its size.", "The shares of the highest filled and the lowest empty state are means over any states that are degenerate with them. Those within 0.3 eV can differ, since a flatter band nearby can outweigh that state.", "The rest of the states lies in shells that aren't named, such as most elements' outer s, or in no orbital, as between the atoms. Most metals' empty p shells aren't projected on, so their neighbours' counts and shares take in part of that weight.", "These states are calculated without spin–orbit coupling, which would split Br 4p.", "The remaining notes are on the crystal's structure and ground state.", "In our tests on five chlorides and bromides, the gap in r²SCAN with a U was up to 1.5 eV too narrow.", "r²SCAN+U+rVV10 can choose the wrong magnetic order, or give one to a crystal that really has none."], "structure": {"cell": {"a": 6.87, "c": 18.649}, "sites": [["Na", "3a", 0, 0, 0], ["Li", "3a", 0, 0, 0.4942], ["Mn", "3a", 0, 0, 0.3034], ["Mn", "3a", 0, 0, 0.8075], ["Br", "9b", 0.0067, 0.3508, 0.5621], ["Br", "9b", 0.0137, 0.6384, 0.0654]], "relaxed_in": "r²SCAN+U+rVV10 (U = 1.7 eV on Mn)", "starting_structure": "a calculated one from the Alexandria database"}, "values": {"filled_shells": {"Mn 3d": {"electrons_per_atom": 5.2, "centre_eV": -3.02, "lower_mark_eV": -3.8, "upper_mark_eV": -0.9}, "Br 4p": {"electrons_per_atom": 5.7, "centre_eV": -1.63, "lower_mark_eV": -3.5, "upper_mark_eV": -0.4}}, "shares_within_0.3_eV_of_the_valence_band_top_percent": {"Br 4p": 80, "Mn 3d": 18, "the rest": 1}, "shares_within_0.3_eV_of_the_conduction_band_bottom_percent": {"Mn 3d": 71, "Br 4p": 4, "the rest": 25}, "shares_of_the_highest_filled_state_percent": {"Br 4p": 83, "Mn 3d": 16, "the rest": 1}, "shares_of_the_lowest_empty_state_percent": {"Mn 3d": 69, "Br 4p": 3, "the rest": 28}}, "ground_state": {"method": "r²SCAN+U+rVV10", "program": "our DFT code", "energy_above_hull_meV_per_atom": 39, "magnetic_order": "ferrimagnetic"}, "notes_on_the_results": {"notes": ["The remaining notes are on the crystal's structure and ground state.", "Its opposed Mn moments are equal, as in an antiferromagnet, and it counts as ferrimagnetic only because no symmetry relates their sites."]}, "run_times": {"this_property": ["Our DFT code, r²SCAN+U+rVV10 single point with density of states (10 atoms, 5×5×5 k-mesh, 10×10×10 k-mesh for the density of states, spin-polarised): 89 s on 16 vCPUs (Intel Xeon)."]}}